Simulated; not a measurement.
{"formula": "Cs2RbZnF6", "space_group": "Fm-3m", "property": "Bader charges", "method": {"name": "r²SCAN, with Bader's analysis of the density", "program": "our DFT code", "known_error": "In our tests on over 100 crystals, our DFT code's and VASP's mean charges of an element differed by 0.01 e in the median, and by about 0.3 e at most, in perchlorates, where our DFT code's match a calculation with all the electrons."}, "notes": ["A Bader charge is not an oxidation state: in a salt it's usually smaller, and in an alloy it also counts how the atoms share the space.", "Our own script averages the atoms' charges, and gives any maximum of the density on a bond between two like atoms of a non-metal or metalloid to those atoms.", "Electrons between the atoms, as in an electride, count as an atom's unless the density has a maximum there.", "The remaining notes are on the crystal's structure and ground state.", "Without a U, r²SCAN can turn an insulating oxide or halide with moments into a metal.", "r²SCAN can give a metal moments that are too large, or that the real one lacks, and can choose the wrong order."], "caution": "The crystal's structure or ground state is in some doubt; see the notes after the results.", "values": {"mean_charges_e": {"Cs": 0.92, "Rb": 0.91, "Zn": 1.7, "F": -0.74}, "mean_basin_volumes_Å3": {"Cs": 34.8, "Rb": 22.8, "Zn": 7.4, "F": 15.5}}, "structure": {"cell": {"a": 9.166}, "sites": [["Cs", "8c", 0.25, 0.25, 0.25], ["Rb", "4a", 0, 0, 0], ["Zn", "4b", 0.5, 0.5, 0.5], ["F", "24e", 0.2879, 0, 0]], "relaxed_in": "r²SCAN", "starting_structure": "a calculated one from the Alexandria database"}, "ground_state": {"method": "r²SCAN", "program": "our DFT code", "energy_above_hull_meV_per_atom": 0, "magnetic_order": "ferromagnetic", "kind_of_order_is_decided_in_this_method": false}, "notes_on_the_results": {"notes": ["The remaining notes are on the crystal's structure and ground state.", "The magnetic order is undecided, since the lowest states are too close to rank with confidence.", "The Zn ions lie on a symmetry axis and, by a rough count from the net moment, may have their d level partly filled. Uniform strains that split it led to no clearly lower state, but no run started from a Jahn–Teller distortion that alternates from ion to ion. So r²SCAN could have missed a gap that needs such a distortion, or an order of the orbitals or charges."]}, "run_times": {"this_property": ["Our DFT code, r²SCAN single point with Bader charges (10 atoms, 8×8×8 k-mesh, spin-polarised): 46 s on 4 vCPUs (Intel Xeon)."]}}